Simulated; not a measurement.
{"formula": "Sb2Te3", "space_group": "R-3m", "property": "a dopant's or impurity's charge states, levels and formation energy", "of": {"defect": "B on Te's site", "site": ["Te", "6c", 0, 0, 0.2145]}, "series": ["Guests on Te's site in Sb2Te3 (R-3m)", "B on Te's site in different crystals"], "results": {"r²SCAN+rVV10": {"method": {"name": "r²SCAN+rVV10 supercell at one k-point, searched from several starting structures in PBEsol, corrected for its size, and set against HSE06's band edges, with the energies of the states that are stable or nearly so from a larger supercell of 95 atoms at four k-points", "program": "VASP 6.6.1 for the supercells and the alignment of the band edges, and our DFT code for the host's permittivities, gap in HSE06 and competing phases, with our own scripts for the search, the relaxations and the size correction", "known_error": "As it's run here, against 16 measured levels of s and p elements on a site (12 in Si or Ge), this method was 0.09 eV off on average, or 7% of the gap (34% at worst), where guessing mid-gap is 31% off. That passed our mark. It gave no value for 2 more. For impurities of all sorts it missed our pass mark in Ge, since it lacked over a fifth of the levels and it often mistook the change from one guest to another: 29 levels were 24% of the gap off on average, and mostly too high. The tests of the method as it's run here weren't blind: the calculation, and our rules for which values count, were refined after results on those cases had been seen, though nothing was fitted to them. Formation energies were checked only for 8 interstitial 3d metals in Si, and were 0.43 eV (16%) from measured ones on average, and mostly too low.", "formation_energies": "They are VASP's, all lowered by 0.03 eV, which is our DFT code's difference from it on single points at a charge of −1, each with its own elements. That is because VASP's PAW files here are lighter."}, "values": {"host_band_gap_in_HSE06_eV": 0.43, "stable_charges": [0, -1, -3], "further_charges_may_be_stable": true, "transition_levels": [{"charges": "0/-1", "rests_on": "a hydrogen-like model with r²SCAN's band mass", "above_valence_band_eV": 0.0, "below_conduction_band_eV": 0.43, "kind": "shallow acceptor"}, {"charges": "-1/-3", "above_valence_band_eV": 0.39, "below_conduction_band_eV": 0.04}], "formation_energy_with_fermi_level_at_valence_band_top_eV": {"+1": 2.97, "0": 2.65, "-1": 2.65, "-2": 3.12, "-3": 3.44}, "formation_energy_with_fermi_level_in_mid_gap_eV": 2.44, "growth_for_these_energies": {"favours_the_defect": "most", "chemical_potentials_from_elements_at_0_K_eV": {"B": 0.0, "Te": -0.22}, "in_equilibrium_with": ["elemental Sb", "solid B₆Sb (structure by analogy)"]}}, "bader_charges": {"method": "Bader's partition of r²SCAN+rVV10's density in our DFT code, on VASP's structures and spins, in units of e. They are usually much smaller than formal charges.", "by_the_cell's_charge": {"−1": {"guest": -0.11, "atom_that_it_replaces": -0.35, "nearest_neighbours": [{"element": "Sb", "count": 1, "mean_charge": 0.12, "in_the_perfect_crystal": 0.59}, {"element": "Te", "count": 3, "mean_charge": -0.29, "in_the_perfect_crystal": -0.35}]}, "−3": {"guest": -0.17, "atom_that_it_replaces": -0.35, "nearest_neighbours": [{"element": "Sb", "count": 1, "mean_charge": 0.14, "in_the_perfect_crystal": 0.59}, {"element": "Te", "count": 3, "mean_charge": -0.29, "in_the_perfect_crystal": -0.35}]}}}, "second_code": {"method": "Our DFT code repeated the stable states in r²SCAN+rVV10 as single points on VASP's structures and spins, with its own PAW files and its own energies of the elements. It then searched each for a lower electronic state, with the spin free and the atoms held. The structures, the band edges, any change in a larger supercell and any hydrogen-like estimate are taken from the first calculation, so those aren't checked.", "levels_above_valence_band": {"(−1/−3)": {"VASP_eV": 0.39, "dft_eV": 0.41, "difference_as_percent_of_the_gap": 3.5}}, "formation_energy_from_the_elements_in_mid_gap": {"VASP_eV": 2.68, "dft_eV": 2.66, "difference_as_percent": -0.9}, "search_by_charge": {"−1": "It found no state more than 0.05 eV lower.", "−3": "It found no state more than 0.05 eV lower."}}}, "HSE06": {"method": {"name": "HSE06 supercell at one k-point, with the atoms relaxed from where r²SCAN+rVV10 left them after a search in PBEsol, and corrected for its size, with r²SCAN+rVV10's changes of energy in a larger supercell of 95 atoms at four k-points", "program": "Our DFT code, after the semilocal runs in VASP 6.6.1, with our own scripts for the search, the relaxations and the size correction", "known_error": "As it's run here, against 18 measured levels of s and p elements on a site (13 in Si or Ge), this method was 0.08 eV off on average, or 9% of the gap (36% at worst), and mostly too high, where guessing mid-gap is 32% off. That passed our mark. For impurities of all sorts it missed our pass mark in Ge, since it lacked over a fifth of the levels and it often mistook the change from one guest to another: 30 levels were 24% of the gap off on average, and mostly too high. The tests of the method as it's run here weren't blind: the calculation, and our rules for which values count, were refined after results on those cases had been seen, though nothing was fitted to them."}, "values": {"host_band_gap_eV": 0.47, "stable_charges": [0, -1, -3], "transition_levels": [{"charges": "0/-1", "rests_on": "a hydrogen-like model with r²SCAN's band mass", "above_valence_band_eV": 0.0, "below_conduction_band_eV": 0.47, "kind": "shallow acceptor"}, {"charges": "-1/-3", "above_valence_band_eV": 0.44, "below_conduction_band_eV": 0.03}]}, "second_code": {"method": "For a random sample, VASP repeated this study in HSE06 with its own PAW files, from the same structures of r²SCAN's, which it relaxed. It shares the host's gap, the step from the supercell's k-point to the valence-band top, the permittivity and r²SCAN's changes in a larger supercell. It tried only the spins that r²SCAN had, and made no search for a lower state.", "levels_above_valence_band": {"(−1/−3)": {"dft_eV": 0.44, "VASP_eV": 0.46, "difference_as_percent_of_the_gap": 3.8}}, "formation_energy_from_the_elements_in_mid_gap": {"dft_eV": 2.47, "VASP_eV": 2.4, "difference_as_percent": -2.6}}}, "DD-RSH-CAM": {"method": {"name": "DD-RSH-CAM supercell at one k-point, with the atoms relaxed from where r²SCAN+rVV10 left them after a search in PBEsol, and corrected for its size, with r²SCAN+rVV10's changes of energy in a larger supercell of 95 atoms at four k-points", "program": "Our DFT code, after the semilocal runs in VASP 6.6.1, with our own scripts for the search, the relaxations and the size correction", "known_error": "As it's run here, against 16 measured levels of s and p elements on a site (13 in Si or Ge), this method was 0.10 eV off on average, or 10% of the gap (42% at worst), and mostly too high, where guessing mid-gap is 31% off. That passed our mark. It gave no value for 2 more. For impurities of all sorts it missed our pass mark in Ge, since it lacked over a fifth of the levels and it often mistook the change from one guest to another: 30 levels were 23% of the gap off on average, and mostly too high. The tests of the method as it's run here weren't blind: the calculation, and our rules for which values count, were refined after results on those cases had been seen, though nothing was fitted to them."}, "values": {"host_band_gap_eV": 0.28, "stable_charges": [0, -1], "transition_levels": [{"charges": "0/-1", "rests_on": "a hydrogen-like model with r²SCAN's band mass", "above_valence_band_eV": 0.0, "below_conduction_band_eV": 0.28, "kind": "shallow acceptor"}]}, "second_code": {"method": "For a random sample, VASP repeated this study in DD-RSH-CAM with its own PAW files, from the same structures of r²SCAN's, with the atoms held. It shares the host's gap before the atoms relax, the step from the supercell's k-point to the valence-band top, the permittivity and r²SCAN's changes in a larger supercell. It tried only the spins that r²SCAN had, and made no search for a lower state.", "no_value": "Its levels aren't settled, since not every run finished soundly."}}}, "agreement": "The functionals r²SCAN+rVV10, HSE06 and DD-RSH-CAM agree that this defect can turn negative (an acceptor level), but not on its charges: in r²SCAN+rVV10 and HSE06 it is stable at a charge of 0, −1 and −3; in DD-RSH-CAM at 0 and −1. A level counts here however deep it is, and needn't dope the crystal. Further charges may be stable in r²SCAN+rVV10. Of the levels that can be compared, (−1/−3) differs most: r²SCAN+rVV10 and HSE06 put it 91% and 94% of the way up their gaps, and differ by 3% of the gap. These results aren't independent: the hybrids start from r²SCAN+rVV10's structures and spins, or from each other's, and try no other charge, and r²SCAN+rVV10 takes HSE06's band edges.", "formation_energy_from_the_elements_in_mid_gap": {"about": "The guest comes from its element at 0 K, and any atom that it replaces returns to its own, so no compound limits their chemical potentials. The Fermi level is in the middle of HSE06's gap, and each method has its own lowest charge there. The elements have r²SCAN's structures and magnetic orders in each method, but for weak moments and moves worth under 0.05 eV, and any change that r²SCAN found in a larger supercell is added in each. Unless it's noted otherwise, the r²SCAN and rev-vdW-DF2 values are VASP's, shifted by our DFT code's difference from it on single points in r²SCAN. The HSE06 value comes from the same code and supercells as its levels, with no dispersion forces. The rev-vdW-DF2 value comes from single points in VASP on r²SCAN's structures and spins, at each charge within 0.5 eV of the lowest in r²SCAN. HSE06's and rev-vdW-DF2's formation energies haven't been checked against measurements.", "r²SCAN+rVV10": {"program": "VASP, shifted towards our DFT code", "charge": -1, "energy_eV": 2.66}, "HSE06": {"program": "our DFT code", "charge": -1, "energy_eV": 2.47, "by_charge_with_fermi_level_at_valence_band_top_eV": {"−1": 2.7, "−3": 3.58}}, "rev-vdW-DF2": {"program": "VASP, shifted towards our DFT code", "charge": -1, "energy_eV": 2.76}, "agreement": {"on_the_sign": "they agree", "spread_eV": 0.29, "spread_as_percent_of_the_mean_size": 11}}, "explaining_quantities": {"about": "These are for the first supercell, and the charges that came out stable, except those whose energy is only an estimate. Each functional relaxes from the last one's structure, and stops once it's predicted to gain under 8 meV more (16 in r²SCAN, after its first step), so distances may be a few hundredths of an Å off its own minimum, or still the last one's. One k-point can split bonds that should be equal, by as much as 6% for a soft centre in a narrow gap, and so a splitting of that size doesn't show a real distortion. A guest's move off its site may be false too. Orbitals are Kohn–Sham ones at the supercell's one k-point, which misses the band edges, and count from that functional's own valence-band top with no correction for the cell's charge, so they aren't transition levels. The nearest atoms needn't all be bonded.", "host_band_edges_on_r²SCAN+rVV10's_structure_with_the_mean_potentials_aligned": {"r²SCAN+rVV10": {"valence_band_top_eV": 0.0, "conduction_band_bottom_eV": 0.26}, "HSE06": {"valence_band_top_eV": -0.16, "conduction_band_bottom_eV": 0.27}}, "host_static_permittivity_in_r²SCAN_principal_values": [32.1, 232.4, 232.4], "r²SCAN+rVV10": {"moments_and_shares": "within VASP's atomic spheres", "nearest_atoms_of_the_replaced_atom_Å": {"Sb": [2.98, 3.01, 3.02]}, "by_charge": {"-1": {"nearest_atoms_Å": {"Sb": [2.31], "Te": [2.32, 2.32, 2.32]}, "guest_off_its_site_Å": 2.09, "largest_move_of_a_host_atom_Å": 2.54, "the_cell's_moment_μB": 0, "highest_filled_orbital": {"eV": -0.3, "percent_on_the_guest": 0}, "lowest_empty_orbital": {"eV": 0.35, "percent_on_the_guest": 4}}, "-3": {"nearest_atoms_Å": {"Te": [2.3, 2.31, 2.32], "Sb": [2.32]}, "guest_off_its_site_Å": 1.91, "largest_move_of_a_host_atom_Å": 2.22, "the_cell's_moment_μB": 0, "highest_filled_orbital": {"eV": -0.03, "percent_on_the_guest": 5}, "lowest_empty_orbital": {"eV": 0.44, "percent_on_the_guest": 1}}}}, "HSE06": {"moments_and_shares": "Hirshfeld's and Voronoi's, in our DFT code", "nearest_atoms_of_the_replaced_atom_Å": {"Sb": [2.97, 3.0, 3.0]}, "by_charge": {"-1": {"nearest_atoms_Å": {"Sb": [2.29], "Te": [2.3, 2.3, 2.31]}, "guest_off_its_site_Å": 2.13, "largest_move_of_a_host_atom_Å": 2.6, "the_cell's_moment_μB": 0, "highest_filled_orbital": {"eV": -0.27, "percent_on_the_guest": 1}, "lowest_empty_orbital": {"eV": 0.68, "percent_on_the_guest": 2}}, "-3": {"nearest_atoms_Å": {"Te": [2.27, 2.28, 2.29], "Sb": [2.3]}, "guest_off_its_site_Å": 1.95, "largest_move_of_a_host_atom_Å": 2.3, "the_cell's_moment_μB": 0, "highest_filled_orbital": {"eV": 0.05, "percent_on_the_guest": 4}, "lowest_empty_orbital": {"eV": 0.76, "percent_on_the_guest": 1}}}}, "DD-RSH-CAM": {"moments_and_shares": "Hirshfeld's and Voronoi's, in our DFT code", "nearest_atoms_of_the_replaced_atom_Å": {"Sb": [2.98, 3.0, 3.01]}, "by_charge": {"-1": {"nearest_atoms_Å": {"Sb": [2.3], "Te": [2.31, 2.32, 2.32]}, "guest_off_its_site_Å": 2.11, "largest_move_of_a_host_atom_Å": 2.55, "the_cell's_moment_μB": 0, "highest_filled_orbital": {"eV": -0.3, "percent_on_the_guest": 1}, "lowest_empty_orbital": {"eV": 0.46, "percent_on_the_guest": 3}}}}}, "structure": {"host": {"relaxed_in": "r²SCAN+rVV10", "relaxed_by": "our DFT code", "cell": {"a": 4.286, "c": 30.922}, "sites": [["Sb", "6c", 0, 0, 0.3973], ["Te", "3a", 0, 0, 0], ["Te", "6c", 0, 0, 0.2145]], "starting_structure": "a measured one from the Crystallography Open Database"}, "defect_in_r²SCAN+rVV10": {"supercell_vectors_Å": [[10.716, -3.712, 0.0], [-4.286, 2.475, -10.307], [0.0, 14.849, 0.0]], "the_16_nearest_atoms_from_the_guest_by_charge_Å": {"-1": [["Sb", 0.0, 0.41, 2.28], ["Te", 1.9, 1.08, -0.76], ["Te", -0.04, -2.22, -0.67], ["Te", -1.91, 1.07, -0.79], ["Sb", 2.11, -1.25, -2.68], ["Sb", -2.14, -1.3, -2.67], ["Sb", -0.09, 2.51, -2.75], ["Sb", -2.07, -1.21, 3.55], ["Sb", 2.05, -1.2, 3.61], ["Te", 0.04, -0.04, -4.55], ["Te", 4.24, -0.01, 1.97], ["Te", -4.26, -0.02, 2.01], ["Te", 2.08, 3.65, 2.17], ["Te", -2.1, 3.68, 2.16], ["Te", -2.06, -3.75, 2.09], ["Te", 2.17, -3.79, 2.07]], "-3": [["Te", -0.03, -2.21, -0.63], ["Te", 1.95, 0.87, -0.89], ["Sb", 0.01, 0.4, 2.29], ["Te", -1.92, 0.91, -0.94], ["Sb", -0.07, 2.29, -2.94], ["Sb", 2.04, -1.54, -2.73], ["Sb", -2.06, -1.53, -2.75], ["Sb", -2.04, -1.48, 3.39], ["Sb", 2.09, -1.39, 3.41], ["Te", -2.09, 3.32, 1.88], ["Te", 2.08, 3.33, 1.91], ["Te", -4.24, -0.36, 1.83], ["Te", 4.3, -0.28, 1.82], ["Te", 0.06, -0.33, -4.73], ["Te", 0.0, 4.66, -1.06], ["Te", -2.08, -4.01, 1.88]]}}}, "notes": {"on all the methods": ["Charges from +1 to −3 were calculated, in a supercell of 50 atoms whose images lie 11.3 Å apart. There, at one mean-value k-point, away from Γ, VASP relaxed 106 defect structures with PBEsol, and then, with r²SCAN+rVV10, the best at each charge that the defect held. A relaxation stops, often at its first step in the second functional, once it is predicted to gain under 4 meV more in the first or 8 meV in the second (16 after its first step), and that gain is counted. One that runs out of steps may have up to 50 meV left. The size correction (after Kumagai and Oba) uses a static permittivity of 32 to over 200 by axis. Across a direct gap of only 0.29 eV that permittivity may be too large, and so the correction too small. It may also be unconverged. Of the structures in PBEsol, 52 began from random distortions on the reported site, at charges of +1, 0, −1, −2 and −3, and 18 of these came to no usable end. Where PBEsol left other forms near the best there, the lowest few were relaxed in r²SCAN+rVV10 too. Last, eight in PBEsol began from the best structure of a nearby charge, which led to a lower state at a charge of −1 and −3. That stage, with its finds carried to nearby charges, lowered the first supercell's own state by 0.15 eV at 0, 0.75 eV at −1 and 0.22 eV at −3. Since the first supercell's size can decide between close structures, two more of them, at a charge of −3, were relaxed in r²SCAN+rVV10 in a larger one too. No clearly lower state came of that. Each of two sites of Te had its own search through the charges. The numbers here are for the site Te2, on which the defect costs least in r²SCAN+rVV10, to within 0.05 eV, at a charge of +1.", "The levels on the other site are only for information, and are from r²SCAN+rVV10's energies in the first supercell, counted from HSE06's valence-band top. On Te1 it costs 0.18 eV more in mid-gap, and has (0/−1) shallow, under 0.01 eV from the valence-band top by a hydrogen-like model; (−1/−2) shallow, under 0.01 eV from the valence-band top by a hydrogen-like model; (−2/−3) shallow, under 0.01 eV from the valence-band top by a hydrogen-like model.", "Only the nearest neighbours are listed, so longer bonds may be left out.", "An element's sites are numbered in the order in which the structure lists them.", "Every value leaves out spin–orbit coupling, which in r²SCAN+rVV10 narrows the host's gap by 0.16 eV (59%).", "The host was relaxed with its symmetry kept. On a coarser k-mesh that both codes took, VASP's gap with the supercell's PAW files differs from our DFT code's in HSE06 by −0.080 eV (−18.4%), and in DD-RSH-CAM by −0.078 eV (−27.9%). The conduction-band bottom is set by our DFT code's gap, so depths below it from VASP's cells would change by as much against VASP's own.", "DD-RSH-CAM's share of exact exchange comes from the electronic permittivity in r²SCAN, and wasn't made self-consistent. Fitted to the screening in the random-phase approximation on r²SCAN's bands, its inverse range is 1.18 Å⁻¹.", "Spin–orbit coupling closes the host's gap in r²SCAN, or nearly does, and may invert its bands, so that gap's change may understate how far the edges move.", "The search can still miss a lower structure. In 91 settled defects of a random sample, twelve further random starting structures at each charge that they held lowered the least energy at some Fermi level by over 0.1 eV in 11, in r²SCAN's first supercell. The median of those falls was 0.4 eV (17% of the gap), and the largest 1.9 eV. Counting unstable charges too, 27 of 424 states fell by over 0.1 eV. This record's values include no such further random structures.", "At a charge of 0 and −3, the search's last stage replaced its earlier state, for a gain of under 0.5 eV. That earlier state could still be the lower in a larger supercell or a hybrid.", "To scale any error here, 0.1 eV is 23% of this crystal's gap in HSE06. The tests and other runs of ours that the methods' notes cite mostly used earlier builds of the programs."], "on r²SCAN+rVV10": ["Aligned by the mean electrostatic potential, HSE06's valence-band top lies 0.16 eV below r²SCAN+rVV10's, and its conduction-band bottom 0.02 eV above r²SCAN+rVV10's, whose gap is 0.26 eV with the supercell's settings. Unless it is said below, a deep level stays put while those edges move, so its depth changes by that edge's shift.", "With r²SCAN+rVV10, VASP also relaxed the states that are stable or nearly so in a larger supercell, of 95 atoms whose images lie 14.9 Å apart, and corrected them likewise. That changed their energies by +0.03 eV at +1, +0.29 eV at −1, +0.08 eV at −2 and +0.47 eV at −3. In that cell they and the perfect crystal were last relaxed with four k-points in place of one, which by itself changed their energies by up to 0.23 eV. The results include those changes, while the structures are the first cell's. Any other charge takes the change of the nearest one that was repeated. Counting from the valence-band top, the first cell alone gave (0/−1) shallow, under 0.01 eV from the valence-band top by a hydrogen-like model; (−1/−3) at 0.30 eV. A still larger cell might move the formation energy by up to as much again, either way.", "The level (0/−1) is shallow: no deeper state of its hole was found by a search that began in PBEsol, and a hydrogen-like model with a calculated band mass of 0.13 free-electron masses binds it by under 0.01 eV. The level (−1/−3) takes more than one electron at once, but there the charge −2 lies 0.07 eV higher, so near that a negative U isn't shown. No positive state was found to be stable in the gap (though the crossing (+1/−1) lies only 0.16 eV inside the valence band).", "At a charge of −3, it has 3 Te at 2.30 to 2.32 Å and 1 Sb at 2.32 Å, where Te had 3 Sb at 3.00 Å (of which 2 Sb are now 4.23 Å away), and lies 1.9 Å off the site, and one Sb atom has moved 2.2 Å towards the defect's site. At a charge of −1, it has 1 Sb at 2.31 Å and 3 Te at 2.32 Å, where Te had 3 Sb at 3.00 Å (of which 2 Sb are now 4.29 to 4.32 Å away), and lies 2.1 Å off the site, and one Sb atom has moved 2.5 Å towards the defect's site.", "At a charge of +1 it or the atoms near it can rearrange, but the best such structure that was found misses being stable by 0.32 eV where it comes nearest: it has 3 Te at 2.27 to 2.34 Å and 1 Sb at 2.35 Å, where Te had 3 Sb at 3.00 Å (of which 2 Sb are now 4.26 to 4.86 Å away), and lies 2.0 Å off the site, and one Sb atom has moved 2.1 Å towards the defect's site.", "That near the conduction-band bottom, and at so high a charge, (−1/−3) may not lie in the gap at all, given the error of the correction for the cell's size.", "The chemical potentials rest on energies at 0 K in r²SCAN+rVV10, by our DFT code, of the elements, the host and any competing phases, each relaxed within its symmetry and searched for lower magnetic states in small cells. Those phases were picked from lists of known and predicted crystals by earlier calculations and learned potentials' estimates, so one may have been missed. Unmeasured cells that seem to be only the host with a little of the guest weren't counted.", "The potentials depend on a compound of which our lists have no measured structure. If it isn't really so stable, the defect would usually cost less.", "At a charge of −1 it has moved so far that it is really an interstitial beside a vacancy."], "on HSE06": ["Our DFT code then relaxed the perfect cell and six of the defect's structures in HSE06, on the same lattice but without dispersion forces. The perfect cell's atoms moved by up to 0.03 Å, which gained 0.04 eV, and the defect's structures were given the same moves beforehand. The valence-band top and the gap of 0.47 eV are HSE06's by our DFT code for the crystal's own cell, whose atoms were relaxed likewise, but on a k-mesh and with its symmetry kept. That widened the gap by 0.04 eV.", "At each structure's end our DFT code searched for a lower electronic state, with the net spin free. The atoms were held in that search, so it can miss a state that is lower only once they have moved. For the states that count it found none more than 0.03 eV lower.", "With r²SCAN+rVV10, VASP also relaxed the states that are stable or nearly so in a larger supercell, of 95 atoms whose images lie 14.9 Å apart, and corrected them likewise. That changed their energies by +0.03 eV at +1, +0.29 eV at −1, +0.08 eV at −2 and +0.47 eV at −3. In that cell they and the perfect crystal were last relaxed with four k-points in place of one, which by itself changed their energies by up to 0.23 eV. HSE06 wasn't run in that cell, and its energies at those charges are given the same changes. Any other charge takes the change of the nearest one that was repeated.", "As the Fermi level rises through the gap, the defect's charge goes from 0 to −1, then −3. (0/−1) is shallow: no deeper state of its hole was found, and a hydrogen-like model with a calculated band mass of 0.13 free-electron masses binds it by under 0.01 eV. (−1/−3) lies 0.44 eV above the valence-band top and 0.03 eV below the conduction-band bottom. It takes more than one electron at once (negative U), and there the charge −2 lies 0.33 eV higher. No positive state was found to be stable in the gap (though the crossing (+1/−1) lies only 0.05 eV inside the valence band).", "Counting from the valence-band top, the study from r²SCAN+rVV10's energies, in HSE06's gap of 0.43 eV on r²SCAN's structure, has (0/−1) shallow, under 0.01 eV from the valence-band top by a hydrogen-like model; (−1/−3) at 0.39 eV.", "At a charge of −3, it has 3 Te at 2.28 Å and 1 Sb at 2.30 Å, where Te had 3 Sb at 2.99 Å (of which 2 Sb are now 4.24 Å away), and lies 2.0 Å off the site, and one Sb atom has moved 2.3 Å towards the defect's site. At a charge of −1, it has 1 Sb at 2.29 Å and 3 Te at 2.30 Å, where Te had 3 Sb at 2.99 Å (of which 2 Sb are now 4.28 to 4.31 Å away), and lies 2.1 Å off the site, and one Sb atom has moved 2.6 Å towards the defect's site.", "At a charge of +1 it can rearrange, but the best such structure that was found misses being stable by 0.11 eV where it comes nearest: it has 3 Te at 2.27 to 2.31 Å and 1 Sb at 2.33 Å, where Te had 3 Sb at 2.99 Å (of which 2 Sb are now 4.25 to 4.94 Å away), and lies 2.1 Å off the site, and one Sb atom has moved 2.3 Å towards the defect's site.", "The defect's own relaxation in HSE06 gained 0.14 eV at +1, 0.09 eV at 0, 0.07 eV at −1, 0.01 eV at −2 and 0.10 eV at −3.", "That near the conduction-band bottom, and at so high a charge, (−1/−3) may not lie in the gap at all, given the error of the correction for the cell's size.", "These further numbers aren't settled. Another state at a charge of 0 isn't counted, since some of the charge is in a band. If it is counted, then by HSE06's own states, at +1, 0, −1, −2 and −3, (0/−1) lies 0.15 eV inside the valence band. The energy of so spread a hole depends on the cell. At its one k-point, the perfect crystal's highest filled level lies 0.29 eV below the valence-band top, and the hole gains up to 0.08 eV by exchange with itself.", "A shallow level's depth isn't the hybrid's own, since the model takes the mass and permittivity that the study in r²SCAN used.", "At a charge of −3 and −1 it has moved so far that it is really an interstitial beside a vacancy."], "on DD-RSH-CAM": ["Our DFT code then relaxed the perfect cell and six of the defect's structures in DD-RSH-CAM, on the same lattice but without dispersion forces. The perfect cell's atoms moved by up to 0.01 Å, which gained 0.00 eV, and the defect's structures were given the same moves beforehand. The valence-band top and the gap of 0.28 eV are DD-RSH-CAM's by our DFT code for the crystal's own cell, whose atoms were relaxed likewise, but on a k-mesh and with its symmetry kept. That hardly changed the gap. DD-RSH-CAM's share of exact exchange falls from 100% at short range to 3% at long range, which is the inverse of the crystal's electronic permittivity, and is half way between at 0.4 Å.", "At each structure's end our DFT code searched for a lower electronic state, with the net spin free. The atoms were held in that search, so it can miss a state that is lower only once they have moved. For the states that count it found none more than 0.03 eV lower.", "With r²SCAN+rVV10, VASP also relaxed the states that are stable or nearly so in a larger supercell, of 95 atoms whose images lie 14.9 Å apart, and corrected them likewise. That changed their energies by +0.03 eV at +1, +0.29 eV at −1, +0.08 eV at −2 and +0.47 eV at −3. In that cell they and the perfect crystal were last relaxed with four k-points in place of one, which by itself changed their energies by up to 0.23 eV. DD-RSH-CAM wasn't run in that cell, and its energies at those charges are given the same changes. Any other charge takes the change of the nearest one that was repeated.", "As the Fermi level rises through the gap, the defect's charge goes from 0 to −1. (0/−1) is shallow: no deeper state of its hole was found, and a hydrogen-like model with a calculated band mass of 0.13 free-electron masses binds it by under 0.01 eV. No positive state was found to be stable in the gap (though the crossing (+1/−1) lies only 0.20 eV inside the valence band).", "Counting from the valence-band top, the study from r²SCAN+rVV10's energies, in HSE06's gap of 0.4 eV, has (0/−1) shallow, under 0.01 eV from the valence-band top by a hydrogen-like model; (−1/−3) at 0.39 eV. That puts (−1/−3) 0.04 eV below HSE06's conduction-band bottom.", "At a charge of −1, it has 1 Sb at 2.30 Å and 3 Te at 2.32 Å, where Te had 3 Sb at 3.00 Å (of which 2 Sb are now 4.31 to 4.34 Å away), and lies 2.1 Å off the site, and one Sb atom has moved 2.5 Å towards the defect's site.", "At a charge of +1 it can rearrange, but the best such structure that was found misses being stable by 0.40 eV where it comes nearest: it has 3 Te at 2.27 to 2.33 Å and 1 Sb at 2.34 Å, where Te had 3 Sb at 3.00 Å (of which 2 Sb are now 4.26 to 4.89 Å away), and lies 2.1 Å off the site, and one Sb atom has moved 2.2 Å towards the defect's site.", "The defect's own relaxation in DD-RSH-CAM gained 0.03 eV at +1, 0.02 eV at 0, 0.01 eV at −1, 0.01 eV at −2 and 0.02 eV at −3.", "These further numbers aren't settled. Another state at a charge of 0 isn't counted, since some of the charge is in a band. If it is counted, then by DD-RSH-CAM's own states, at +1, 0, −1, −2 and −3, (0/−1) lies 0.22 eV inside the valence band. The energy of so spread a hole depends on the cell. At its one k-point, the perfect crystal's highest filled level lies 0.30 eV below the valence-band top, and the hole gains up to 0.05 eV by exchange with itself.", "A shallow level's depth isn't the hybrid's own, since the model takes the mass and permittivity that the study in r²SCAN used.", "At a charge of −1 it has moved so far that it is really an interstitial beside a vacancy."]}, "run_times": ["HSE06 single point, with a search for lower states, in our DFT code (50 atoms): 445 s on 8 vCPUs (Intel Xeon).", "HSE06 relaxation, with a search for lower states, in our DFT code, 7 runs (50 atoms): 385 to 1,400 s each on 8 vCPUs (Intel Xeon).", "HSE06 band edges of the host in our DFT code (5 atoms): 8 s on 16 vCPUs (AMD EPYC).", "HSE06 relaxation of the host's own cell in our DFT code (5 atoms): 22 s on 8 vCPUs (Intel Xeon).", "HSE06 band edges of the host in our DFT code (5 atoms): 18 s on 8 vCPUs (Intel Xeon).", "DD-RSH-CAM single point, with a search for lower states, in our DFT code (50 atoms): 737 s on 8 vCPUs (Intel Xeon).", "DD-RSH-CAM relaxation, with a search for lower states, in our DFT code, 7 runs (50 atoms): 294 to 1,451 s each on 8 vCPUs (Intel Xeon).", "DD-RSH-CAM band edges of the host in our DFT code (5 atoms): 7 s on 16 vCPUs (AMD EPYC).", "DD-RSH-CAM relaxation of the host's own cell in our DFT code (5 atoms): 43 s on 8 vCPUs (Intel Xeon).", "DD-RSH-CAM band edges of the host in our DFT code (5 atoms): 16 s on 8 vCPUs (AMD EPYC).", "HSE06 single point of a reference in our DFT code, 2 runs (3 to 12 atoms): 18 to 22 s each on 8 vCPUs (AMD EPYC).", "r²SCAN+rVV10 single point, with a search for lower states, in our DFT code, 3 runs (50 atoms): 64 to 110 s each on 8 vCPUs (Intel Xeon).", "r²SCAN+rVV10 single point of a reference in our DFT code, 2 runs (3 to 12 atoms): 5 to 11 s each on 8 vCPUs (Intel Xeon)."]}